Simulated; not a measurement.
{"formula": "MnS3O9", "space_group": "Cc", "property": "magnetic ordering temperature, exchange couplings and magnons", "method": {"name": "r²SCAN+U (U = 1.7 eV on Mn) fit to collinear orders' energies, with a classical Monte Carlo", "program": "The DFT code and UppASD 6.0.2", "known_error": "On oxides and fluorides with a U it was mostly too low, and came within a quarter of the measured ordering temperature for 7 of 9 in our first test but only 1 of 11 in a second, where it gave 0.1 to 2 times the measured one, and it was far too high for a ferromagnetic iodide."}, "notes": ["The couplings are from the energies of collinear orders, with the relaxed crystal held. 16 runs were made, in cells of up to 52 atoms. The k-meshes have 15 to 30 points.", "The magnons are from linear spin-wave theory without anisotropy.", "The Curie–Weiss temperature is much rougher than an ordering temperature, and can have the wrong sign where couplings compete.", "A coupling's neighbours are the number of such pairs that an atom of its first site has, on average.", "With the same couplings, quantum spins S would have mean-field and Curie–Weiss temperatures (S + 1)/S times as large as these classical ones.", "With a U the couplings and magnons may still be too strong. Classical spins order too low, which can hide that in the temperature.", "The remaining notes are on the crystal's structure and ground state.", "In our tests on oxides of divalent Mn or Ni, the gap in r²SCAN with a U was mostly too narrow, by up to 1.8 eV.", "r²SCAN+U can choose the wrong magnetic order, or give one to a crystal that really has none."], "caution": "Some of these results are doubtful; see the notes after them.", "structure": {"cell": {"a": 15.583, "b": 7.318, "c": 9.073, "beta": 132.54}, "sites": [["Mn", "4a", 0, 0.2572, 0], ["S", "4a", 0.145, 0.4371, 0.8723], ["S", "4a", 0.2619, -0.0082, 0.8761], ["S", "4a", 0.3827, 0.436, 0.6676], ["O", "4a", 0.0468, 0.4455, 0.2202], ["O", "4a", 0.1232, 0.3341, 0.9813], ["O", "4a", 0.1415, 0.0675, 0.244], ["O", "4a", 0.2423, 0.4129, 0.5359], ["O", "4a", 0.1918, 0.3337, 0.806], ["O", "4a", 0.319, 0.0377, 0.3026], ["O", "4a", 0.4339, 0.3117, 0.8287], ["O", "4a", 0.4083, 0.3704, 0.2207], ["O", "4a", 0.3917, 0.3868, 0.5226]], "relaxed_in": "r²SCAN+U (U = 1.7 eV on Mn)", "starting_structure": "a calculated one from the Alexandria database"}, "values": {"neel_temperature_K": 5.0, "mean_field_temperature_K": 7.2, "curie_weiss_temperature_K": -7.3, "model_keeps_the_order": true, "magnon_bandwidth_meV": 0.75, "fastest_magnon_speed_km_per_s": 0.42, "slowest_magnon_speed_km_per_s": 0.3, "mean_spins_with_what_they_induce_μB": {"Mn": 5.0}, "chief_couplings": [{"pair": "Mn–Mn", "distance_Å": 5.76, "neighbours": 2, "spins": "opposed", "J_meV": -0.16}, {"pair": "Mn–Mn", "distance_Å": 5.79, "neighbours": 2, "spins": "opposed", "J_meV": -0.34}, {"pair": "Mn–Mn", "distance_Å": 5.9, "neighbours": 2, "spins": "opposed", "J_meV": -0.44}, {"pair": "Mn–Mn", "distance_Å": 8.61, "neighbours": 2, "spins": "parallel", "J_meV": -0.01}]}, "ground_state": {"method": "r²SCAN+U", "program": "dft", "energy_above_hull_meV_per_atom": 35, "magnetic_order": "antiferromagnetic"}, "notes_on_the_results": {"notes": ["They are fitted to E = −Σ J e·e over pairs of unit vectors, so a positive J favours parallel spins. There are 7 couplings, out to 8.6 Å, which take in those of longer bonds. Of the couplings, 3 are too small to tell from none, and taken as none. The fit has no separate term for one bond within that reach, at 8.61 Å, so its coupling is either missing or taken in by others. The fit misses the energies by 0.01 meV per spin, where those energies span 1.9 meV per spin.", "All of one atom's couplings add up to: Mn +1.85 meV. In such a sum each counts as positive where it favours this order. In the model, parallel spins lie 1.9 meV per spin above this order, with the structure held.", "In the model this order is stable against every small turn, so no spiral, canting or other order lies lower.", "The remaining notes are on the crystal's structure and ground state.", "The crystal's relaxation moved far from the starting structure.", "Started from a learned potential's guess instead, DFT relaxes the crystal into another form, with space group Cc and 14.01 Å³ per atom, which is 11 meV per atom lower, and which the energy above the hull doesn't count."]}, "run_times": {"this_property": ["r²SCAN+U single point, 16 runs (spin-polarised): from 13 s (26 atoms, 30 k-points) to 30 s (52 atoms, 18 k-points) on 16 vCPUs (AMD EPYC), summing to 5.8 min.", "UppASD, classical Heisenberg Monte Carlo temperature scan with the model's ground state and spin waves (2 spins and 8 couplings per cell, supercells of some thousands of spins): 21 s on 16 vCPUs (AMD EPYC).", "Together these used 99 vCPU-minutes."]}}